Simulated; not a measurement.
{"formula": "K3Na2NpO6", "space_group": "C2/m", "property": "orbital make-up of the electronic states", "method": {"name": "r²SCAN, with Löwdin's projections of the states", "program": "our DFT code", "known_error": "In our tests on 61 crystals, our DFT code and VASP agreed within 0.05 eV on a centre and 1 point on a share nine times in ten, but another choice of orbitals often changes a share by 10 to 60% of itself, and typically moves a centre by 0.1 eV, or by 0.3 for an early metal's d and 0.7 for a metal's p."}, "notes": ["Our DFT code projects the states on free atoms' orbitals, made orthogonal by Löwdin's method, and our own script averages over energy, so counts and shares are approximate.", "A shell's centre is the mean energy of the middle 80% of its filled states, over all its element's atoms, and its marks are the means around their 10% and 90% points. Its count includes its share of the bonds, so a formally empty shell has one too.", "What a shell has below the lowest energy that is counted, as in the 2s bands of N, O and F, is left out, so its count can be short.", "Energies are from the valence-band top, and states are counted down to −12 eV, or −17 for K 3p. A shell may have gaps between its marks, so its centre is a mean and needn't be a level. Weight in a distant band can pull a mark far out, and the centre too.", "In reality the 5f states of Np are much changed by spin–orbit coupling and by correlation, which are left out, so their figures are only a rough guide.", "The shares of the highest filled and the lowest empty state are means over any states that are degenerate with them. Those within 0.3 eV can differ, since a flatter band nearby can outweigh that state.", "The rest of the states lies in shells that aren't named, such as most elements' outer s, or in no orbital, as between the atoms. Most metals' empty p shells aren't projected on, so their neighbours' counts and shares take in part of that weight.", "The d shell of Np is wide enough to take in part of the neighbours' states, so its weight in the filled states can be too high.", "The remaining notes are on the crystal's structure and ground state.", "Where empty 5f levels set the gap, that in r²SCAN can be far narrower than a hybrid functional's, and we haven't tested it against measurement.", "With spin–orbit coupling a gap in r²SCAN is usually too narrow, so it needn't be nearer the real one than the gap without."], "structure": {"cell": {"a": 5.976, "b": 10.301, "c": 6.331, "beta": 107.89}, "sites": [["K", "2a", 0, 0, 0], ["K", "4g", 0, 0.3199, 0], ["Na", "4h", 0, 0.166, 0.5], ["Np", "2d", 0, 0.5, 0.5], ["O", "4i", 0.2892, 0, 0.697], ["O", "8j", 0.2045, 0.3599, 0.6921]], "relaxed_in": "r²SCAN", "starting_structure": "a calculated one from the Alexandria database"}, "values": {"filled_shells": {"K 3p": {"electrons_per_atom": 6.0, "centre_eV": -12.22, "lower_mark_eV": -12.7, "upper_mark_eV": -12.0}, "Np 6d": {"electrons_per_atom": 1.8, "centre_eV": -2.7, "lower_mark_eV": -3.0, "upper_mark_eV": -2.4}, "Np 5f": {"electrons_per_atom": 3.5, "centre_eV": -1.63, "lower_mark_eV": -2.2, "upper_mark_eV": -0.3}, "O 2p": {"electrons_per_atom": 4.8, "centre_eV": -1.47, "lower_mark_eV": -2.8, "upper_mark_eV": -0.2}}, "shares_within_0.3_eV_of_the_valence_band_top_percent": {"O 2p": 83, "Np 5f": 8, "the rest": 9}, "shares_within_0.3_eV_of_the_conduction_band_bottom_percent": {"Np 5f": 100}, "shares_of_the_highest_filled_state_percent": {"O 2p": 84, "Np 5f": 8, "the rest": 9}, "shares_of_the_lowest_empty_state_percent": {"Np 5f": 100}}, "ground_state": {"method": "r²SCAN", "program": "our DFT code", "energy_above_hull_meV_per_atom": 8, "magnetic_order": "none"}, "notes_on_the_results": {"notes": ["The highest energy at which K 3p holds most of the states is −11.85 eV, and the next band begins 8.75 eV above that."]}, "run_times": {"this_property": ["Our DFT code, r²SCAN single point with density of states (12 atoms, 100 k-points, 1,089-point k-mesh for the density of states): 15 s on 16 vCPUs (AMD EPYC)."]}}